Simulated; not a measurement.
{"formula": "CuMgO2", "space_group": "Cmmm", "property": "magnetic ground state among collinear orders", "method": {"name": "r²SCAN+U (U = 3 eV on Cu)", "program": "dft", "known_error": "It can choose the wrong order, or give one to a crystal that really has none, and on three antiferromagnets of divalent Cu in our tests, r²SCAN with a U made the strongest coupling 1.3 to 1.9 times the measured one. Its competing phases and elements may have used any of our builds. Put on one zero, their energies agreed within 0.13 meV per atom in nine of ten, but about one magnetic run in fifty ended in another state."}, "notes": ["The moments are spins alone, and a site's is that within a sphere whose radius is about 0.4 of its atom's shortest bond.", "A label such as Cu1 counts that element's sites, in the structure's order."], "caution": "Some of these results are doubtful; see the notes after them.", "structure": {"cell": {"a": 5.464, "b": 10.672, "c": 2.864}, "sites": [["Cu", "2a", 0, 0, 0], ["Cu", "2b", 0.5, 0, 0], ["Mg", "4f", 0.25, 0.25, 0.5], ["O", "4i", 0, 0.1748, 0], ["O", "4j", 0, 0.3886, 0.5]], "relaxed_in": "r²SCAN+U (U = 3 eV on Cu)", "starting_structure": "a calculated one from the Alexandria database"}, "values": {"magnetic_order": "antiferromagnetic", "kind_of_order_is_decided_in_this_method": true, "net_moment_μB_per_formula_unit": 0.0, "site_moments_μB": {"Cu1": [0.23, -0.23], "Cu2": [0.29, -0.29]}, "list_of_orders": [{"order": "spins opposed in half of the Cu1–Cu2 pairs at 2.73 Å, none of the Cu2–Cu2 pairs at 2.86 Å and all of the Cu1–Cu2 pairs at 5.34 Å", "energy_meV_per_magnetic_atom": -18.2}, {"order": "the ground state's order (spins opposed in none of the Cu1–Cu2 pairs at 2.73 Å, none of the Cu2–Cu2 pairs at 2.86 Å and all of the Cu1–Cu2 pairs at 5.34 Å)", "energy_meV_per_magnetic_atom": -18.0}, {"order": "spins opposed in all of the Cu1–Cu2 pairs at 2.73 Å, none of the Cu2–Cu2 pairs at 2.86 Å and all of the Cu1–Cu2 pairs at 5.34 Å", "energy_meV_per_magnetic_atom": -16.9}, {"order": "parallel spins", "energy_meV_per_magnetic_atom": 0}]}, "ground_state": {"method": "r²SCAN+U", "program": "dft", "energy_above_hull_meV_per_atom": 156}, "notes_on_the_results": {"notes": ["By their coarse meshes of k-points, the list's energies can be several meV off.", "Another structure of this formula, one from the Materials Project in space group Cmme, lies 127 meV per atom below the crystal.", "Spins are parallel out to 3.96 Å, and opposed in all of the Cu1–Cu2 pairs at 5.34 Å and in none of the Cu1–Cu1 pairs at 5.46 Å. The spins form alternating (010) layers, 5.3 Å apart.", "This is the lowest state found from 12 collinear starts. The list's distances and energies, per Cu, are from rougher runs with fewer k-points, on the structure relaxed from parallel spins. With the two compared states relaxed and with the full k-points, this state lies 17.7 meV per Cu below parallel spins. The list leaves out further states, from −11.5 up.", "The electrons with a U may settle in several states, and this is the lowest that a search found in this cell.", "The crystal comes out as a metal with its U, which suits insulators: a U favours moments, and an order of charges or orbitals that would open a gap can be missed."]}}